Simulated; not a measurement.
{"molecule": "ZrF(OH)3", "what": "How fluorotrihydroxozirconium ionises, takes up an electron and breaks into ions, in the gas", "formula": "H3FO3Zr", "ligands": {"OH": "hydroxo"}, "about": "Each species is calculated as one molecule in vacuum, in its lowest form found. Molecules are chosen to fill series, and some have never been made.", "series": ["The ions of MF(OH)3, in the gas", "The ions of Zr(OH)3X, in the gas", "The ions of ZrF₄₋ₙ(OH)ₙ, in the gas", "The ions of ZrF(OH)ₙ, in the gas", "Ions by the loss of F from MF(OH)3, in the gas", "Ions by the loss of X from Zr(OH)3X, in the gas", "Ions by the loss of F from ZrF₄₋ₙ(OH)ₙ, in the gas", "Ions by the loss of F from ZrF(OH)ₙ, in the gas", "Ions by the loss of OH from MF(OH)3, in the gas", "Ions by the loss of OH from Zr(OH)3X, in the gas", "Ions by the loss of OH from ZrF₄₋ₙ(OH)ₙ, in the gas", "Ions by the loss of OH from ZrF(OH)ₙ, in the gas"], "method": {"program": "PySCF 2.15.1, with density fitting. Our own code converges most of its orbitals, by direct minimisation, moves the atoms, and does some of its sums in a faster order.", "structures": "Relaxed in ωB97X-D3(BJ) and def2-TZVP (def2-SVP on C and H past 12 atoms), with core potentials beyond Kr, and with diffuse s and p functions for an anion. Differences of its forces gave the harmonic vibrations. Hirshfeld's charges and spins rest on spherical, spin-restricted Hartree–Fock atoms in their ground configurations, with fractional fillings.", "search": "A neutral's shapes, conformers and spins were searched with the learned potential OrbMol-v2, and then with DFT. Each ion was relaxed in its likely spins, first in def2-SVP, from the neutral's structure, from forms that the potential proposed and, with up to 8 atoms, from stretched and bent ones. It's the lowest form that any start reached, even if its bonds changed. Other isomers weren't searched for, and may lie lower.", "energies": "Differences of single points on those structures, with all electrons and scalar relativity (X2C), in x2c-TZVPPall with diffuse s, p and d functions (on H, x2c-TZVPall with a diffuse s). Each electronic state is the lowest found in ωB97X-D3(BJ), and the other methods start from it. Open shells are unrestricted, and so is a singlet where that was found to lower it. The main method is ωB97M-V, whose VV10 term is added after convergence, and B2GP-PLYP is a double hybrid. Each species has the spin that is lowest in ωB97M-V, unless all three other functionals put another lower. PBE0, and r²SCAN more so, tend to spread a hole or an extra electron too widely, which makes such ions too stable. An anion counts only if it holds its electron, in ωB97M-V and at its own structure, since the energy of one that doesn't depends on the basis.", "CCSD(T)": "On BHandHLYP's determinant of the same state, in x2c-QZVPPall with diffuse s to f functions (on H, x2c-TZVPPall with diffuse s and p). The empty orbitals are cut to the natural ones with fillings over about 10⁻⁴, and MP2 adds the rest. The valence is correlated, with the outer core of groups 1 to 12 and the filled d shell of groups 13 and 14. It isn't extrapolated to a complete basis.", "shared_terms": "Every method's value includes the same spin–orbit shift, from two-component X2C with Boettger's screening, in a split-valence basis, with 30% exact and 70% non-collinear Slater exchange, whose spin part is scaled where a transition metal's spin would otherwise change. In tests that scaling itself lowered a state by up to 0.14 eV (2% of an ionisation energy), and which states had it isn't recorded. The shift can also miss much of a degenerate level's lowering, which matters most in small radicals of heavy metals. Adiabatic values and thresholds are for 0 K, with the same unscaled zero-point energies. Vertical ones have none. An affinity is positive where the anion lies below the neutral.", "neutrals_whose_search_was_refined_in_PBE0-D3(BJ)_in_dft": ["ZrF(OH)3", "Zr(OH)3", "ZrF(OH)2", "OH"]}, "checks_against_measurements": ["On 24 measured vertical ionisation energies of transition metals' compounds (d⁰ and d¹⁰ halides and oxides, metallocenes and two carbonyls), ωB97M-V is off by a mean of 0.22 eV (2.3%), which passes the limit of 5% that was set beforehand, as do its trends. It had no case like this one, so this counts as unchecked.", "On 23 measured adiabatic ionisation energies of transition metals' compounds (small oxides, carbonyls, Cp compounds and three monofluorides), ωB97M-V is off by a mean of 0.22 eV (2.9%), which passes the limit of 5% that was set beforehand, as do its trends. It had no case like this one, so this counts as unchecked.", "On 16 measured thresholds of dissociative ionisation (of halomethanes, three hydrides and three carbonyls), ωB97M-V is off by a mean of 0.25 eV (2.1%), which passes the limit of 3% that was set beforehand, as do its trends. It had no case like this one, so this counts as unchecked.", "Vertical affinities and the other thresholds have no check of their own."], "check_of_the_search": "120 of these molecules, of up to 25 atoms, were drawn at random and calculated again from other starts, with twice the search. Of 63 main-group ones, 59 kept their ionisation energies and adiabatic affinity within 0.05 eV (about 0.5% of an ionisation energy), and in 1 a value changed by over 0.2 eV or only one search found the ion. Of 57 with a transition metal, 54 kept their ionisation energies and adiabatic affinity within 0.05 eV (about 0.5% of an ionisation energy), and in none a value changed by over 0.2 eV or only one search found the ion.", "check_in_a_second_code": "Psi4 1.11 repeated ωB97M-V's single points for 56 small molecules drawn at random, from its own first guess and with no search for the electronic state. Of 99 adiabatic ionisation energies and affinities, 88 agree within 0.02 eV (about 0.2% of an ionisation energy, or 1% of an affinity), and 9 differ by over 0.1 eV. In 8 of those Psi4's total energies are the higher, as they would be if it stopped in a higher state. The median difference is 0.3 meV. ", "ionisation": {"vertical_ionisation_energy": {"eV": {"ωB97M-V": 11.51, "PBE0-D3(BJ)": 11.01, "r²SCAN-D4": 10.63, "B2GP-PLYP-D3(BJ)": 11.4, "CCSD(T)": 11.63}, "agreement": "They agree on its sign, and span 1.00 eV (9% of ωB97M-V's).", "of_which_eV": {"spin–orbit": 0.0}}, "adiabatic_ionisation_energy": {"eV": {"ωB97M-V": 10.79, "PBE0-D3(BJ)": 10.55, "r²SCAN-D4": 10.4, "B2GP-PLYP-D3(BJ)": 10.88, "CCSD(T)": 10.97}, "agreement": "They agree on its sign, and span 0.57 eV (5% of ωB97M-V's).", "of_which_eV": {"zero-point": 0.04, "spin–orbit": 0.0}}, "the_ion's_relaxation_from_the_neutral's_structure_in_ωB97M-V_eV": -0.76, "the_orbital_that_is_emptied_in_ωB97M-V": {"percent_on": {"O 2p": 99}, "rms_radius_Å": 2.0, "without_that_electron_it_is_a": "doublet"}}, "attachment": {"notes": ["At the neutral's structure, ZrF(OH)3⁻ isn't bound in these calculations, so no vertical affinity is given.", "The lowest form found of ZrF(OH)3⁻ doesn't hold its electron in ωB97M-V.", "With its dipole of 3.1 D in ωB97M-V, the neutral may hold an electron very weakly at its own structure, farther out than these bases reach."]}, "breaking": {"a_threshold_is": "The least energy that an electron has to bring, for two parts at rest in their lowest forms. An ion can appear later than that, since no barrier or rate of breaking is calculated, and attachment happens only at the molecule's resonances, which aren't calculated either. A negative threshold means that the step gives out energy. To break a bond into neutrals or an ion pair, an electron usually has to excite the molecule first, which can take several eV more than the energy given. Only the breaks that are listed were calculated, and another, such as one within a ligand or the loss of H2 or HX, may need less.", "breaks": [{"parts": [{"species": "Zr(OH)3", "name": "trihydroxozirconium", "spins": {"Zr(OH)3": "doublet", "Zr(OH)3⁺": "singlet", "Zr(OH)3⁻": "singlet"}, "in_ωB97M-V_eV": {"adiabatic ionisation energy": 6.32, "adiabatic electron affinity": 0.22}}, {"species": "F", "name": "fluorine atom", "spins": {"F": "doublet", "F⁺": "triplet", "F⁻": "singlet"}, "in_ωB97M-V_eV": {"adiabatic ionisation energy": 17.43, "adiabatic electron affinity": 3.34}}], "thresholds": [{"bond dissociation energy at 0 K": "ZrF(OH)3 → Zr(OH)3 + F", "eV": {"ωB97M-V": 6.69, "PBE0-D3(BJ)": 6.54, "r²SCAN-D4": 6.66, "B2GP-PLYP-D3(BJ)": 6.68, "CCSD(T)": 6.71}, "agreement": "They agree on its sign, and span 0.17 eV (3% of ωB97M-V's).", "of_which_eV": {"zero-point": -0.04, "spin–orbit": 0.0}}, {"dissociative ionisation": "e⁻ + ZrF(OH)3 → Zr(OH)3⁺ + F + 2 e⁻", "eV": {"ωB97M-V": 13.02, "PBE0-D3(BJ)": 12.87, "r²SCAN-D4": 12.99, "B2GP-PLYP-D3(BJ)": 13.03, "CCSD(T)": 13.1}, "agreement": "They agree on its sign, and span 0.23 eV (2% of ωB97M-V's).", "of_which_eV": {"zero-point": 0.01, "spin–orbit": 0.0}, "dissociation_energy_of_ZrF(OH)3⁺_into_these_in_ωB97M-V_eV": 2.22}, {"dissociative ionisation": "e⁻ + ZrF(OH)3 → Zr(OH)3 + F⁺ + 2 e⁻", "eV": {"ωB97M-V": 24.12, "PBE0-D3(BJ)": 23.97, "r²SCAN-D4": 24.18, "B2GP-PLYP-D3(BJ)": 24.05, "CCSD(T)": 24.03}, "agreement": "They agree on its sign, and span 0.21 eV (1% of ωB97M-V's).", "of_which_eV": {"zero-point": -0.04, "spin–orbit": 0.0}, "dissociation_energy_of_ZrF(OH)3⁺_into_these_in_ωB97M-V_eV": 13.33}, {"dissociative attachment": "e⁻ + ZrF(OH)3 → Zr(OH)3⁻ + F", "eV": {"ωB97M-V": 6.47, "PBE0-D3(BJ)": 6.33, "r²SCAN-D4": 6.48, "B2GP-PLYP-D3(BJ)": 6.4, "CCSD(T)": 6.33}, "agreement": "They agree on its sign, and span 0.15 eV (2% of ωB97M-V's).", "of_which_eV": {"zero-point": -0.1, "spin–orbit": 0.0}}, {"dissociative attachment": "e⁻ + ZrF(OH)3 → Zr(OH)3 + F⁻", "eV": {"ωB97M-V": 3.36, "PBE0-D3(BJ)": 3.32, "r²SCAN-D4": 3.37, "B2GP-PLYP-D3(BJ)": 3.32, "CCSD(T)": 3.36}, "agreement": "They agree on its sign, and span 0.05 eV (1% of ωB97M-V's).", "of_which_eV": {"zero-point": -0.04, "spin–orbit": 0.0}}, {"ion pair": "e⁻ + ZrF(OH)3 → Zr(OH)3⁺ + F⁻ + e⁻", "eV": {"ωB97M-V": 9.68, "PBE0-D3(BJ)": 9.65, "r²SCAN-D4": 9.7, "B2GP-PLYP-D3(BJ)": 9.68, "CCSD(T)": 9.76}, "agreement": "They agree on its sign, and span 0.11 eV (1% of ωB97M-V's).", "of_which_eV": {"zero-point": 0.01, "spin–orbit": 0.0}}]}, {"parts": [{"species": "ZrF(OH)2", "name": "fluorodihydroxozirconium", "spins": {"ZrF(OH)2": "doublet", "ZrF(OH)2⁺": "singlet", "ZrF(OH)2⁻": "singlet"}, "in_ωB97M-V_eV": {"adiabatic ionisation energy": 6.79, "adiabatic electron affinity": 0.46}}, {"species": "OH", "name": "hydroxyl radical", "spins": {"OH": "doublet", "OH⁺": "triplet", "OH⁻": "singlet"}, "in_ωB97M-V_eV": {"adiabatic ionisation energy": 12.98, "adiabatic electron affinity": 1.7}}], "thresholds": [{"bond dissociation energy at 0 K": "ZrF(OH)3 → ZrF(OH)2 + OH", "eV": {"ωB97M-V": 5.44, "PBE0-D3(BJ)": 5.28, "r²SCAN-D4": 5.3, "B2GP-PLYP-D3(BJ)": 5.45, "CCSD(T)": 5.48}, "agreement": "They agree on its sign, and span 0.20 eV (4% of ωB97M-V's).", "of_which_eV": {"zero-point": -0.09, "spin–orbit": 0.0}}, {"dissociative ionisation": "e⁻ + ZrF(OH)3 → ZrF(OH)2⁺ + OH + 2 e⁻", "eV": {"ωB97M-V": 12.23, "PBE0-D3(BJ)": 12.08, "r²SCAN-D4": 12.08, "B2GP-PLYP-D3(BJ)": 12.28, "CCSD(T)": 12.34}, "agreement": "They agree on its sign, and span 0.26 eV (2% of ωB97M-V's).", "of_which_eV": {"zero-point": -0.05, "spin–orbit": 0.0}, "dissociation_energy_of_ZrF(OH)3⁺_into_these_in_ωB97M-V_eV": 1.43}, {"dissociative ionisation": "e⁻ + ZrF(OH)3 → ZrF(OH)2 + OH⁺ + 2 e⁻", "eV": {"ωB97M-V": 18.41, "PBE0-D3(BJ)": 18.23, "r²SCAN-D4": 18.29, "B2GP-PLYP-D3(BJ)": 18.38, "CCSD(T)": 18.4}, "agreement": "They agree on its sign, and span 0.18 eV (1% of ωB97M-V's).", "of_which_eV": {"zero-point": -0.13, "spin–orbit": 0.0}, "dissociation_energy_of_ZrF(OH)3⁺_into_these_in_ωB97M-V_eV": 7.62}, {"dissociative attachment": "e⁻ + ZrF(OH)3 → ZrF(OH)2⁻ + OH", "eV": {"ωB97M-V": 4.98, "PBE0-D3(BJ)": 4.87, "r²SCAN-D4": 4.93, "B2GP-PLYP-D3(BJ)": 4.95, "CCSD(T)": 4.87}, "agreement": "They agree on its sign, and span 0.11 eV (2% of ωB97M-V's).", "of_which_eV": {"zero-point": -0.14, "spin–orbit": 0.0}}, {"dissociative attachment": "e⁻ + ZrF(OH)3 → ZrF(OH)2 + OH⁻", "eV": {"ωB97M-V": 3.73, "PBE0-D3(BJ)": 3.7, "r²SCAN-D4": 3.69, "B2GP-PLYP-D3(BJ)": 3.72, "CCSD(T)": 3.7}, "agreement": "They agree on its sign, and span 0.04 eV (1% of ωB97M-V's).", "of_which_eV": {"zero-point": -0.09, "spin–orbit": 0.0}}, {"ion pair": "e⁻ + ZrF(OH)3 → ZrF(OH)2⁺ + OH⁻ + e⁻", "eV": {"ωB97M-V": 10.52, "PBE0-D3(BJ)": 10.51, "r²SCAN-D4": 10.47, "B2GP-PLYP-D3(BJ)": 10.55, "CCSD(T)": 10.56}, "agreement": "They agree on its sign, and span 0.09 eV (1% of ωB97M-V's).", "of_which_eV": {"zero-point": -0.05, "spin–orbit": 0.0}}]}], "notes": ["In ωB97M-V the lowest dissociative ionisation here is e⁻ + ZrF(OH)3 → ZrF(OH)2⁺ + OH + 2 e⁻, at 12.23 eV. It's the lowest in the other methods too.", "In ωB97M-V the lowest dissociative attachment here is e⁻ + ZrF(OH)3 → Zr(OH)3 + F⁻, at 3.36 eV. It's the lowest in the other methods too."]}, "structures": [{"species": "ZrF(OH)3", "spin": "singlet", "in_ωB97X-D3(BJ)": {"parts": [{"part": "Zr", "count": 1, "Hirshfeld_charge_e": 0.92}, {"part": "F", "count": 1, "distances_Å": {"Zr–F": 1.927}, "Hirshfeld_charge_e": -0.3}, {"part": "OH", "count": 3, "distances_Å": {"Zr–O": 1.924}, "Hirshfeld_charge_e": -0.21}], "angles_degrees": {"F–Zr–O": [108, 109], "O–Zr–O": [110]}, "zero_point_energy_eV": 1.05, "harmonic_wavenumbers_cm⁻¹": "82 159 162 168 174 176 192 200 242 246 276 640 710 711 725 4023 4024 4028", "atoms_Å": "Zr 0.000 0.000 0.000; F 1.788 0.390 -0.605; O 0.103 -0.837 1.729; H 0.061 -1.163 2.623; O -0.981 1.652 0.110; H -1.563 2.405 0.131; O -0.824 -1.190 -1.269; H -1.327 -1.831 -1.760"}}, {"species": "ZrF(OH)3⁺", "spin": "doublet", "⟨S²⟩_in_ωB97M-V": 0.77, "starts_relaxed": {"by the learned potential": 32, "by DFT": 9}, "in_ωB97X-D3(BJ)": {"parts": [{"part": "Zr", "count": 1, "Hirshfeld_charge_e": 1.18, "Hirshfeld_spin": -0.03}, {"part": "F", "count": 1, "distances_Å": {"Zr–F": 1.873}, "Hirshfeld_charge_e": -0.22, "Hirshfeld_spin": 0.0}, {"part": "OH", "count": 1, "distances_Å": {"Zr–O": 2.034}, "Hirshfeld_charge_e": 0.08, "Hirshfeld_spin": 0.53}, {"part": "OH", "count": 1, "distances_Å": {"Zr–O": 2.017}, "Hirshfeld_charge_e": 0.06, "Hirshfeld_spin": 0.5}, {"part": "OH", "count": 1, "distances_Å": {"Zr–O": 1.868}, "Hirshfeld_charge_e": -0.1, "Hirshfeld_spin": 0.0}], "angles_degrees": {"F–Zr–O": [114, 117, 119], "O–Zr–O": [68, 113, 118]}, "zero_point_energy_eV": 1.09, "harmonic_wavenumbers_cm⁻¹": "99 141 143 167 238 248 329 406 430 485 549 634 669 724 811 3788 3808 3910", "atoms_Å": "Zr 0.000 0.000 0.000; F 1.452 0.605 -1.017; O 0.268 -0.316 1.991; H 0.775 0.067 2.724; O -0.862 1.435 1.125; H -1.623 1.559 1.712; O -1.120 -1.265 -0.796; H -1.616 -1.917 -1.298"}}], "run_times": ["ωB97X-D3(BJ) relaxations of a neutral species, with its vibrations, and its single points in four functionals and with spin–orbit coupling, and its ions at that structure, its Hartree–Fock orbitals and its dipole in small fields, in PySCF, 5 runs (1 to 8 atoms): 14 to 603 s each on 4 vCPUs (AMD EPYC).", "CCSD(T) in a quadruple-zeta basis, in PySCF, 15 runs (6 to 8 atoms): 53 to 1,271 s each on 16 vCPUs (AMD EPYC, Intel Xeon).", "search over the ions' shapes, conformers and spins, with the learned potential OrbMol-v2, 3 runs (6 to 8 atoms): 37 to 44 s each on 4 vCPUs (AMD EPYC).", "ωB97X-D3(BJ) relaxations of a cation, with its vibrations, and its single points in four functionals and with spin–orbit coupling, in PySCF, 5 runs (1 to 8 atoms): 10 to 1,334 s each on 4 vCPUs (AMD EPYC).", "ωB97X-D3(BJ) relaxations of an anion, in PySCF (8 atoms): 1,386 s on 4 vCPUs (Intel Xeon).", "ωB97X-D3(BJ) relaxations of an anion, with its vibrations, and its single points in four functionals and with spin–orbit coupling, in PySCF, 4 runs (1 to 7 atoms): 13 to 953 s each on 4 vCPUs (AMD EPYC, Intel Xeon).", "CCSD(T) in a quadruple-zeta basis, in PySCF, 6 runs (1 to 2 atoms): 7 to 8 s each on 4 vCPUs (AMD EPYC)."]}